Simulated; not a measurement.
{"formula": "La2AgGa3", "space_group": "Fmmm", "property": "Bader charges", "method": {"name": "r²SCAN, with Bader's analysis of the density", "program": "our DFT code", "known_error": "In our tests on over 100 crystals, our DFT code's and VASP's mean charges of an element differed by 0.01 e in the median, and by about 0.3 e at most, in perchlorates, where our DFT code's match a calculation with all the electrons."}, "notes": ["Sites are numbered by element in the order of the structure's list, and are given only where an element's atoms differ by 0.05 e or more.", "A Bader charge is not an oxidation state: in a salt it's usually smaller, and in an alloy it also counts how the atoms share the space.", "Our own script averages the atoms' charges, and gives any maximum of the density on a bond between two like atoms of a non-metal or metalloid to those atoms.", "Electrons between the atoms, as in an electride, count as an atom's unless the density has a maximum there."], "structure": {"cell": {"a": 8.375, "b": 8.962, "c": 15.49}, "sites": [["La", "8f", 0.25, 0.25, 0.25], ["La", "8g", 0.2393, 0, 0], ["Ag", "8i", 0, 0, 0.168], ["Ga", "8i", 0, 0, 0.338], ["Ga", "16m", 0, 0.2415, 0.4187]], "relaxed_in": "r²SCAN", "starting_structure": "a calculated one from the Alexandria database"}, "values": {"mean_charges_e": {"La": 1.49, "Ag": -0.8, "Ga": -0.73}, "charges_of_unlike_sites_e": {"Ga1": -0.77, "Ga2": -0.71}, "mean_basin_volumes_Å3": {"La": 23.9, "Ag": 25.1, "Ga": 24.1}}, "ground_state": {"method": "r²SCAN", "program": "our DFT code", "energy_above_hull_meV_per_atom": 34, "magnetic_order": "none"}, "run_times": {"this_property": ["Our DFT code, r²SCAN single point with Bader charges (12 atoms, 288 k-points): 41 s on 4 vCPUs (AMD EPYC)."]}}